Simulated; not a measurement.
{"series": "Binding of F⁻, to give Ni(II) with n × fluoride, at a net charge of +2 − n", "what_changes": "the number of ligands, n", "about": "These values are gathered from the members' own records, and the series may have further members that aren't given here. A pair of members is compared in the methods that have both. The methods disagree on it if two put it in opposite orders, each by more than any stated margin, and it's otherwise too close to tell if one is within that margin. Signs are counted likewise. A percentage is null where the mean size is within the margin. Agreement between methods doesn't show that they're right.", "quantities": [{"quantity": "log₁₀ K of binding, with 12 outer waters", "methods_and_checks": ["Single points in def2-TZVPD and SMD water, with any CCSD(T) in a local approximation (DLPNO) and near its basis limit, on B3LYP-D4's structures and vibrations of the lowest forms that a learned potential proposed, at 25 °C. Any CCSD(T) has ωB97M-V's outer waters. All methods share their arrangements, which scatter by about 6 kJ/mol a solute, so small differences between members may be chance. Against 553 binding constants that were measured, or follow from measured constants, ωB97M-V's values with 12 outer waters were 2.5 powers of ten off on average (50% of their mean size), with a mean error of +1.8. The other methods' average misses were: PBE0-D3(BJ) 3.3, r²SCAN-D4 2.9, CCSD(T) 2.5 (on 131). Between like-charged cases that differ only in the ion or the ligand, the 2741 changes were off by 67% of their measured mean size, and 92% of the 1754 of a power of ten or more had the right sign. Within one oxidation state, the 2708 changes were off by 67% of their measured mean size, and 92% of the 1736 of a power of ten or more had the right sign. The check of ωB97M-V, whose marks were 2 powers of ten, 50% and 85%, was missed."], "members": [{"member": "n = 1", "note": "[Ni(H₂O)₆]²⁺ + F⁻ ⇌ [NiF(H₂O)₅]⁺ + H₂O.", "ωB97M-V": 3.8, "PBE0-D3(BJ)": 3.5, "r²SCAN-D4": 3.5}, {"member": "n = 2", "note": "[NiF(H₂O)₅]⁺ + F⁻ ⇌ [NiF₂(H₂O)₄] + H₂O.", "ωB97M-V": -1.4, "PBE0-D3(BJ)": -1.7, "r²SCAN-D4": -1.0}, {"member": "n = 3", "note": "[NiF₂(H₂O)₄] + F⁻ ⇌ [NiF₃(H₂O)₃]⁻ + H₂O.", "ωB97M-V": -1.1, "PBE0-D3(BJ)": -1.6, "r²SCAN-D4": -1.4}, {"member": "n = 4", "note": "[NiF₃(H₂O)₃]⁻ + F⁻ ⇌ [NiF₄(H₂O)₂]²⁻ + H₂O. Its record lists a doubt.", "ωB97M-V": -2.7, "PBE0-D3(BJ)": -3.1, "r²SCAN-D4": -2.6}], "agreement": {"margin": 0.5, "all methods": {"on_each_member's_sign": {"agree": 4, "disagree": 0}, "on_each_pair's_order": {"agree": 5, "disagree": 0, "too_close_to_tell": 1}}, "PBE0-D3(BJ) against ωB97M-V": {"on_each_member's_sign": {"agree": 4, "disagree": 0}, "on_each_pair's_order": {"agree": 5, "disagree": 0, "too_close_to_tell": 1}, "mean_difference": -0.375, "mean_absolute_difference_as_percent_of_the_mean_size": 16.7, "mean_absolute_difference_in_changes_between_members_as_percent_of_their_mean_size": 3.5}, "r²SCAN-D4 against ωB97M-V": {"on_each_member's_sign": {"agree": 4, "disagree": 0}, "on_each_pair's_order": {"agree": 5, "disagree": 0, "too_close_to_tell": 1}, "mean_difference": -0.025, "mean_absolute_difference_as_percent_of_the_mean_size": 12.2, "mean_absolute_difference_in_changes_between_members_as_percent_of_their_mean_size": 12.6}}}, {"quantity": "log₁₀ K of binding, with no outer waters", "methods_and_checks": ["Single points in def2-TZVPD and SMD water, with any CCSD(T) in a local approximation (DLPNO) and near its basis limit, on B3LYP-D4's structures and vibrations of the lowest forms that a learned potential proposed, at 25 °C. Each species' form was chosen by ωB97M-V, allowing for outer waters, and so needn't be its lowest without them, or in another method. Against 553 binding constants that were measured, or follow from measured constants, ωB97M-V's values with no outer waters were 9.3 powers of ten off on average (185% of their mean size), with a mean error of +9.3. The other methods' average misses were: PBE0-D3(BJ) 10.0, r²SCAN-D4 10.1, LC-ωPBE-D3(BJ) 10.4, CCSD(T) 9.1 (on 188). Between like-charged cases that differ only in the ion or the ligand, the 2741 changes were off by 121% of their measured mean size, and 93% of the 1754 of a power of ten or more had the right sign. Within one oxidation state, the 2708 changes were off by 120% of their measured mean size, and 93% of the 1736 of a power of ten or more had the right sign. The check of ωB97M-V, whose marks were 2 powers of ten, 50% and 85%, was missed."], "members": [{"member": "n = 1", "note": "[Ni(H₂O)₆]²⁺ + F⁻ ⇌ [NiF(H₂O)₅]⁺ + H₂O.", "ωB97M-V": 13.1, "PBE0-D3(BJ)": 12.9, "r²SCAN-D4": 14.1, "LC-ωPBE-D3(BJ)": 12.2}, {"member": "n = 2", "note": "[NiF(H₂O)₅]⁺ + F⁻ ⇌ [NiF₂(H₂O)₄] + H₂O.", "ωB97M-V": 10.4, "PBE0-D3(BJ)": 10.2, "r²SCAN-D4": 11.4, "LC-ωPBE-D3(BJ)": 9.6}, {"member": "n = 3", "note": "[NiF₂(H₂O)₄] + F⁻ ⇌ [NiF₃(H₂O)₃]⁻ + H₂O.", "ωB97M-V": 7.7, "PBE0-D3(BJ)": 7.7, "r²SCAN-D4": 8.9, "LC-ωPBE-D3(BJ)": 6.9}, {"member": "n = 4", "note": "[NiF₃(H₂O)₃]⁻ + F⁻ ⇌ [NiF₄(H₂O)₂]²⁻ + H₂O. Its record lists a doubt.", "ωB97M-V": 6.0, "PBE0-D3(BJ)": 6.2, "r²SCAN-D4": 6.9, "LC-ωPBE-D3(BJ)": 5.5}], "agreement": {"margin": 0.5, "all methods": {"on_each_member's_sign": {"agree": 4, "disagree": 0}, "on_each_pair's_order": {"agree": 6, "disagree": 0}}, "PBE0-D3(BJ) against ωB97M-V": {"on_each_member's_sign": {"agree": 4, "disagree": 0}, "on_each_pair's_order": {"agree": 6, "disagree": 0}, "mean_difference": -0.05, "mean_absolute_difference_as_percent_of_the_mean_size": 1.6, "mean_absolute_difference_in_changes_between_members_as_percent_of_their_mean_size": 5.8}, "r²SCAN-D4 against ωB97M-V": {"on_each_member's_sign": {"agree": 4, "disagree": 0}, "on_each_pair's_order": {"agree": 6, "disagree": 0}, "mean_difference": 1.03, "mean_absolute_difference_as_percent_of_the_mean_size": 11.0, "mean_absolute_difference_in_changes_between_members_as_percent_of_their_mean_size": 3.7}, "LC-ωPBE-D3(BJ) against ωB97M-V": {"on_each_member's_sign": {"agree": 4, "disagree": 0}, "on_each_pair's_order": {"agree": 6, "disagree": 0}, "mean_difference": -0.75, "mean_absolute_difference_as_percent_of_the_mean_size": 8.1, "mean_absolute_difference_in_changes_between_members_as_percent_of_their_mean_size": 5.0}}}, {"quantity": "the product's shortest bond from the centre to that ligand, in Å", "methods_and_checks": ["B3LYP-D4 in C-PCM water, with no outer waters. Each species' form was chosen by ωB97M-V, allowing for outer waters, and so needn't be its lowest without them, or in another method."], "members": [{"member": "n = 1", "note": "In [NiF(H₂O)₅]⁺.", "B3LYP-D4": 1.946}, {"member": "n = 2", "note": "In [NiF₂(H₂O)₄].", "B3LYP-D4": 1.97}, {"member": "n = 3", "note": "In [NiF₃(H₂O)₃]⁻.", "B3LYP-D4": 1.985}, {"member": "n = 4", "note": "In [NiF₄(H₂O)₂]²⁻.", "B3LYP-D4": 1.974}]}]}